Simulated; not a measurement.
{"formula": "Mo2Ga2C", "space_group": "P6_3/mmc", "property": "dilute substitutional solute", "of": {"solute": "Si"}, "method": {"name": "r²SCAN supercell, relaxed in a fixed cell and corrected for its strain", "program": "dft", "known_error": "In pure non-magnetic metals, plain r²SCAN missed 22 measured heats of solution by 0.13 eV on average and up to 0.5, 32 changes of volume by 0.6 Å³ and up to 3.8, with transition metals' the worst, and 18 bindings with a vacancy by 0.07 eV and up to 0.2, and all three heats at saturation were 0.3 to 0.7 eV too high; no compound was checked."}, "notes": ["One atom of Si took the place of one of Ga or C or Mo in a supercell of 90 atoms that repeats every 9.1 Å, and the atoms were relaxed in the fixed cell. Each of three unlike sites was calculated."], "values": {"replaces": "Ga", "heat_of_solution_from_its_element_eV": -0.12, "chemical_potential_of_the_replaced_atom_for_that_heat_from_its_element_eV": -0.18, "heat_of_solution_at_saturation_eV": 0.58, "change_of_volume_Å3_per_solute_atom": -4.7}, "structure": {"cell": {"a": 3.048, "c": 17.96}, "sites": [["Mo", "4f", "1/3", "2/3", 0.0652], ["Ga", "4f", "1/3", "2/3", 0.6817], ["C", "2a", 0, 0, 0]], "relaxed_in": "r²SCAN", "starting_structure": "a calculated one from the Materials Cloud three-dimensional crystals database, as copied in the data set Massive Atomic Diversity"}, "ground_state": {"method": "r²SCAN", "program": "dft", "energy_above_hull_meV_per_atom": 22, "magnetic_order": "none"}, "notes_on_the_results": {"notes": ["Its heat of solution on Ga is −0.12 eV, counted from Si (space group Fd-3m), so dissolving it gives off heat. By these energies the host lies above a mixture of other phases, and so can't grow in equilibrium. The conditions that those would set stand in for its growth, and of them the one that favours the solute most is taken, with a chemical potential, counted from the element at 0 K, of −0.18 eV for Ga, in equilibrium with solid MoGa₂ from Alexandria and solid Mo₃Ga from the Materials Project. The heat would be 2.55 eV on C and 2.84 eV on Mo, in the growth that favours each. So those differences needn't be site preferences. The Si prefers the site of Ga to that of C by 2.68 eV where the host is grown poorest in Ga or C, and the site of Ga to that of C by 2.69 eV where it is poorest in Mo. At saturation the heat on Ga is 0.58 eV, with chemical potentials, counted from the elements at 0 K, of −0.69 eV for Si and −0.16 eV for Ga, in equilibrium with solid MoGa₂ from Alexandria, solid MoGa₄ (structure by analogy) and solid Mo₅Si₃ from the Materials Project. That heat depends on how stable solid MoGa₂ and solid MoGa₄ really are, for which only a predicted structure was used. The higher the heat at saturation, the less dissolves. The host lies 22 meV per atom above its competing phases of other formulas, and is taken as level with them for the chemical potentials, which is a convention: setting them by the host and some of those phases could move a heat by many times that much.", "With the Si on Ga, relaxing moves the nearest atoms: 1 Ga by 0.07 Å inwards; 3 Mo by 0.06 Å inwards. The Si ends 0.12 Å off the site, and as nearest neighbours has 1 Ga at 2.50 Å and 3 Mo at 2.58 Å. By the cell's stress and the host's bulk modulus, each atom of Si would shrink the crystal by 4.7 Å³, or 32% of a mean atom's volume. This state has no moments, and no run started with one on the solute.", "On C the Si would change the volume by +9.1 Å³, and has 6 Mo at 2.28 Å. On Mo it would change the volume by −3.1 Å³, and has 3 C at 2.01 Å.", "No site between the atoms was calculated. Each cell was relaxed again after the Si had been pushed 0.3 Å off its place, so that no symmetry could hold it. That gained no more than 0.02 eV. A lower form may still have been missed. Zero-point motion and the entropy of vibrations are left out."]}, "run_times": {"this_property": ["Choice of a supercell: 2 s on 16 vCPUs (AMD EPYC).", "r²SCAN single point (10 atoms, 1,764 k-points): 27 s on 4 vCPUs (AMD EPYC).", "r²SCAN single point, 2 runs (10 atoms, 1,764 k-points): 32 s each on 4 vCPUs (AMD EPYC).", "r²SCAN single point, 6 runs (90 atoms): from 58 s (18 k-points, spin-polarised) to 4.2 min (196 k-points) on 16 vCPUs (AMD EPYC), summing to 13 min.", "r²SCAN relaxation in a fixed cell, 9 runs (90 atoms, 18 k-points): from 32 s (4 steps) to 2.7 min (5 steps) on 16 vCPUs (AMD EPYC), summing to 14 min.", "Together these used 7.4 vCPU-hours.", "Its runs, timed or not, include those on the perfect crystal, but not any shared ones behind its elements' energies and its competing phases."]}}